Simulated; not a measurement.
{"formula": "BP", "space_group": "F-43m", "property": "relaxed structure and ground state", "method": {"name": "MS2", "program": "VASP 6.6.1", "in_general": "The crystal is relaxed with density functional theory in VASP, a plane-wave PAW code, using MS2, a meta-GGA functional, with spin. DFT starts from a learned potential's guess (PET-MAD or PET-OMat) where that lies near the starting structure, and from the starting structure too where the guess goes far. A few collinear magnetic orders are tried wherever a moment survives, and the relaxation keeps the starting symmetry unless such an order lowers it. All this is at 0 K, for perfectly ordered crystals, without zero-point energy, spin–orbit coupling, a Hubbard U or long-range dispersion forces. VASP gives the energies, forces and stresses, and our own optimiser moves the atoms and the cell, with the stress corrected for the finite cutoff. In our tests, runs on one structure settled in states up to 0.17 eV per atom apart, and volumes were up to 8% too small."}, "values": {"volume_Å3_per_atom": 11.56, "density_g_per_cm3": 3.0, "formation_energy_eV_per_atom": -0.539, "band_gap_eV": 1.71, "least_direct_gap_eV": 4.25, "magnetic_order": "none"}, "structure": {"cell": {"a": 4.523}, "sites": [["B", "4a", 0, 0, 0], ["P", "4c", 0.25, 0.25, 0.25]], "relaxed_in": "MS2", "starting_structure": "a measured one from the Crystallography Open Database", "before_relaxation": {"space_group": "F-43m", "cell": {"a": 4.55}, "sites": [["B", "4a", 0, 0, 0], ["P", "4c", 0.25, 0.25, 0.25]]}}, "measured": ["Measured at an unlisted temperature: a = 4.538 Å (Wyckoff, Crystal Structures, volume 1, 1963; COD 9008835). The relaxed volume is 1.0% smaller.", "The calculation began from the structure of COD 1541726 (Nature (London) 179, 1075, 1957)."], "notes_on_the_results": {"notes": ["Relaxed BP: space group F-43m, 2 atoms in the primitive cell, 11.56 Å³ per atom, 3.00 g/cm³", "Neighbours: B has 4 P at 1.96 Å. P has 4 B at 1.96 Å.", "Formation energy: −0.539 eV per atom, from α-rhombohedral B (space group R-3m) and black P (space group Cmce; measured enthalpies start from red P or else from white P, which lies higher).", "Magnetism: no moments survive from a start with parallel spins.", "Band gap (MS2): 1.71 eV, indirect, from Γ to a point near k = (0.85, 0, 0). The least direct gap is 4.25 eV, at Γ. Here k is in the reciprocal axes of the conventional cell."]}, "run_times": {"this_calculation": ["VASP, MS2 single point, 2 runs (2 atoms): 9 s (6×6×6 k-mesh, spin-polarised, light settings) and 9 s (10×10×10 k-mesh) on 4 vCPUs (AMD EPYC).", "The learned potential PET-OMat, finite-difference Hessian to precondition DFT's relaxation (2 atoms): 8 s on 4 vCPUs (AMD EPYC).", "VASP, MS2 relaxation (2 atoms, 6×6×6 k-mesh, 3 steps): 13 s on 4 vCPUs (AMD EPYC).", "VASP, MS2 single point with band energies (2 atoms, 7×7×7 k-mesh, bands at 110 k-points): 21 s on 4 vCPUs (AMD EPYC).", "Together these used 4.0 vCPU-minutes."]}}